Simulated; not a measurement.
{"formula": "AgOCN", "space_group": "P2_1/m", "property": "Bader charges", "method": {"name": "r²SCAN+rVV10, with Bader's analysis of the density", "program": "our DFT code", "known_error": "In our tests on over 100 crystals, our DFT code's and VASP's mean charges of an element differed by 0.01 e in the median, and by about 0.3 e at most, in perchlorates, where our DFT code's match a calculation with all the electrons."}, "notes": ["A Bader charge is not an oxidation state: in a salt it's usually smaller, and in an alloy it also counts how the atoms share the space.", "Our own script averages the atoms' charges, and gives any maximum of the density on a bond between two like atoms of a non-metal or metalloid to those atoms.", "The remaining notes are on the crystal's structure and ground state.", "r²SCAN+rVV10 puts Cu's and Ag's filled d levels too high, so such a compound's gap is typically 0.6 to 1.1 eV too narrow, and can close."], "caution": "The crystal's structure or ground state is in some doubt; see the notes after the results.", "structure": {"cell": {"a": 3.275, "b": 6.113, "c": 5.605, "beta": 86.42}, "sites": [["Ag", "2a", 0, 0, 0], ["C", "2e", 0.3187, 0.25, 0.4239], ["O", "2e", 0.4404, 0.25, 0.6192], ["N", "2e", 0.2046, 0.25, 0.2248]], "relaxed_in": "r²SCAN+rVV10", "starting_structure": "a measured one from the Crystallography Open Database"}, "values": {"mean_charges_e": {"Ag": 0.65, "C": 2.07, "O": -1.26, "N": -1.47}, "mean_basin_volumes_Å3": {"Ag": 19.8, "C": 5.5, "O": 16.3, "N": 14.4}}, "ground_state": {"method": "r²SCAN+rVV10", "program": "our DFT code", "energy_above_hull_meV_per_atom": 241, "magnetic_order": "none"}, "notes_on_the_results": {"notes": ["The remaining notes are on the crystal's structure and ground state.", "Its volume ends 6% smaller than in the measured structure from which it began. The calculation leaves out thermal and zero-point expansion.", "Learned potentials relaxed some other structures of this formula and put them higher, and DFT didn't calculate them, so one may still be lower."]}, "run_times": {"this_property": ["Our DFT code, r²SCAN+rVV10 single point with Bader charges (8 atoms, 330 k-points): 11 s on 4 vCPUs (AMD EPYC)."]}}